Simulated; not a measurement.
{"formula": "Li2MgW2O8", "space_group": "P-1", "property": "spin–orbit splittings at the band edges", "method": {"name": "r²SCAN with spin–orbit coupling", "program": "dft", "known_error": "In our tests on 11 semiconductors with no atom heavier than tellurium, r²SCAN's split-off energies were typically 5% under the measured ones (in Carrier and Wei, arXiv:cond-mat/0403409), while its gaps are usually too narrow, and its spin splittings have had only one test against measurement (Sakano et al., arXiv:1205.3005)."}, "notes": ["The bands, and so the gap, were made self-consistent with spin–orbit coupling, with no atom moved.", "The crystal has an inversion, which with time reversal keeps every level twofold, so no band's spins are split.", "Coordinates of k are in the reciprocal axes of the conventional cell.", "The remaining notes are on the crystal's structure and ground state.", "In a wide-gap oxide of Ti, V, Nb, Ta, Mo or W, the gap in r²SCAN is typically 0 to 15% below the measured edge of absorption, by our tests."], "structure": {"cell": {"a": 4.92, "b": 5.618, "c": 5.861, "alpha": 108.92, "beta": 91.62, "gamma": 115.59}, "sites": [["Li", "2i", 0.4712, 0.9309, 0.2563], ["Mg", "1a", 0, 0, 0], ["W", "2i", 0.2351, 0.465, 0.6667], ["O", "2i", 0.013, 0.7512, 0.1899], ["O", "2i", 0.0502, 0.7214, 0.6675], ["O", "2i", 0.4536, 0.2751, 0.5432], ["O", "2i", 0.4689, 0.2414, 0.0792]], "relaxed_in": "r²SCAN", "starting_structure": "a calculated one from the Open Quantum Materials Database"}, "values": {"r²SCAN_gap_without_the_coupling_eV": 4.08, "r²SCAN_gap_with_the_coupling_eV": 4.05, "valence_top_at": "zone-boundary point k = (0, 0.5, 0)", "conduction_bottom_at": "near k = (0.21, −0.5, 0.54)", "valence_spin_splitting_meV": 0, "valence_spin_splitting_coefficient_α_eV_Å": 0, "conduction_spin_splitting_meV": 0, "conduction_spin_splitting_coefficient_α_eV_Å": 0}, "ground_state": {"method": "r²SCAN", "program": "dft", "energy_above_hull_meV_per_atom": 0, "magnetic_order": "none"}, "notes_on_the_results": {"notes": ["Without the coupling, neither edge is a threefold level that lies clear of the other bands, so no split-off energy is given."]}, "run_times": {"this_property": ["r²SCAN+SOC single point with band energies (13 atoms, 80 k-points, with a search for the band edges over many further k-points): 14 s on 16 vCPUs (Intel Xeon)."]}}